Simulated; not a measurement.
{"formula": "NiCu3", "space_group": "Pnma", "property": "relaxed structure and formation energy", "method": {"name": "r²SCAN", "program": "dft", "known_error": "On alloys and other crystals with few anions or none in our tests, it missed measured formation enthalpies by 0.05 eV per atom and volumes by 1.5% on average. Its competing phases and elements may have used any of our builds. Put on one zero, their energies agreed within 0.13 meV per atom in nine of ten, but about one magnetic run in fifty ended in another state."}, "notes": ["A learned potential took the relaxation's first steps, and DFT finished it. No distortion of lower symmetry was looked for, except any that an order of spins or orbitals brings, so the crystal may be unstable against one.", "The hull is built from a list of measured and predicted phases of these elements, in the same method. Most of those were relaxed by a learned potential and then loosely by DFT, which in a few left the potential's cell as it was.", "In our tests the cohesive energies of 22 transition metals missed by 0.4 eV per atom on average, and a compound carries its elements' errors in proportion.", "The states at the Fermi level are averaged over about 0.1 eV.", "A label such as Cu1 counts that element's sites, in the structure's order.", "The formation energy is relative to ferromagnetic fcc Ni and fcc Cu."], "structure": {"cell": {"a": 4.328, "b": 8.221, "c": 5.009}, "sites": [["Ni", "4c", 0.0822, 0.25, 0.128], ["Cu", "4c", 0.0824, 0.25, 0.6242], ["Cu", "8d", 0.2477, 0.5006, 0.875]], "relaxed_in": "r²SCAN", "before_relaxation": {"source": "a calculated one from the Alexandria database", "space_group": "Pnma", "cell": {"a": 4.405, "b": 8.36, "c": 5.04}, "sites": [["Ni", "4c", 0.0798, 0.25, 0.1281], ["Cu", "4c", 0.0793, 0.25, 0.6241], ["Cu", "8d", 0.2473, 0.5007, 0.8751]]}}, "values": {"formation_energy_eV_per_atom": 0.029, "energy_above_hull_meV_per_atom": 29, "cohesive_energy_eV_per_atom": 4.05, "band_gap_eV": 0.0, "states_at_fermi_level_per_eV_per_atom": 0.48, "unenhanced_sommerfeld_coefficient_mJ_per_K2_per_mol_of_atoms": 1.12, "density_g_per_cm3": 9.29, "volume_Å3_per_atom": 11.14, "magnetic_order": "none", "dimensions_of_bonding": 3, "is_polar": false, "nearest_neighbours_Å": {"Cu–Cu": 2.48, "Ni–Cu": 2.49, "Ni–Ni": 2.49}, "neighbours": {"Ni": "2 Ni at 2.49 Å and 10 Cu at 2.49 to 2.52 Å [anticuboctahedron]", "Cu1": "4 Ni (1 at 2.49, 2 at 2.51 and 1 at 2.52 Å) and 8 Cu (2 at 2.50, 2 at 2.51 and 4 at 2.52 Å) [anticuboctahedron]", "Cu2": "9 Cu at 2.48 to 2.52 Å and 3 Ni (1 at 2.50, 1 at 2.51 and 1 at 2.52 Å) [cuboctahedron]"}, "lowest_mixture_of_other_formulas": [{"formula": "Cu", "share_of_atoms": 0.75}, {"formula": "Ni", "share_of_atoms": 0.25}], "energy_above_that_mixture_meV_per_atom": 29}, "measured": ["Measured on Cu0.75Ni0.25 (alloy, Fm-3m): band gap 0 eV (metallic, no gap)."], "notes_on_the_results": {"notes": ["Another structure of this formula, one built by analogy with a form of PdCu₃, in space group P4/mmm, lies 4 meV per atom below the crystal, which counts as a tie, and has nearly the same volume.", "No lower state came from starting with parallel or opposed spins. The first, coarse run had moments, which died in the relaxation."]}, "run_times": {"relaxation_and_ground_state": ["The learned potential PET-OMat, first guess at the structure, which DFT may not use (16 atoms): 9 s on 4 vCPUs (AMD EPYC).", "r²SCAN single point, 3 runs (16 atoms): from 19 s (180 k-points, light settings) to 51 s (48 k-points, spin-polarised) on 4 vCPUs (Intel Xeon), summing to 93 s.", "r²SCAN single point, 9 runs: from 21 s (16 atoms, 180 k-points, spin-polarised, light settings) to 74 s (32 atoms, 96 k-points, spin-polarised, light settings) on 16 vCPUs (Intel Xeon), summing to 5.6 min.", "r²SCAN relaxation, 3 runs (16 atoms, 5 steps): from 33 s (216 k-points, spin-polarised) to 54 s (500 k-points) on 16 vCPUs (Intel Xeon), summing to 2.2 min.", "r²SCAN single point with band energies (16 atoms, 252 k-points, bands at 240 k-points): 15 s on 16 vCPUs (AMD EPYC).", "Together these used 2.3 vCPU-hours."]}}